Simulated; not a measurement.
{"formula": "KBa2Nb3O10", "space_group": "P4/mmm", "property": "electric field gradients and quadrupole couplings", "method": {"name": "r²SCAN", "program": "dft", "known_error": "In our tests on 74 crystals, 83 quadrupole couplings of various elements lay typically 10% from the measured ones, and within 25% four times in five, though small ones can be far off."}, "notes": ["The gradients are for atoms at rest. Vzz is the tensor's principal value of largest size. A coupling is the size of eQVzz/h, for the isotope's tabulated quadrupole moment Q (Stone, IAEA, INDC(NDS)-0833, 2021). A site's number counts its element's sites in the structure's order.", "The remaining notes are on the crystal's structure and ground state.", "The gap in r²SCAN is typically 20 to 30% too narrow, by our tests."], "structure": {"cell": {"a": 3.958, "c": 15.594}, "sites": [["K", "1a", 0, 0, 0], ["Ba", "2g", 0, 0, 0.354], ["Nb", "1d", 0.5, 0.5, 0.5], ["Nb", "2h", 0.5, 0.5, 0.2037], ["O", "2e", 0, 0.5, 0.5], ["O", "2h", 0.5, 0.5, 0.0913], ["O", "2h", 0.5, 0.5, 0.3738], ["O", "4i", 0, 0.5, 0.2297]], "relaxed_in": "r²SCAN", "starting_structure": "a calculated one, made by putting other elements into a structure from the Materials Project or the Crystallography Open Database and relaxing it with the learned potential PET-OMat"}, "values": {"sites": {"K": {"Vzz_1e21_V_per_m2": 0.78, "asymmetry": 0.0, "isotope": "39K", "quadrupole_coupling_size_MHz": 1.14, "highest_NQR_line_MHz": 0.57}, "Ba": {"Vzz_1e21_V_per_m2": 2.86, "asymmetry": 0.0, "isotope": "137Ba", "quadrupole_coupling_size_MHz": 16.3, "highest_NQR_line_MHz": 8.15}, "Nb1": {"Vzz_1e21_V_per_m2": -6.48, "asymmetry": 0.0, "Vzz_axis": "along c (towards a neighbouring O)", "isotope": "93Nb", "quadrupole_coupling_size_MHz": 50.1, "highest_NQR_line_MHz": 8.36}, "Nb2": {"Vzz_1e21_V_per_m2": 6.97, "asymmetry": 0.0, "Vzz_axis": "along c (towards a neighbouring O)", "isotope": "93Nb", "quadrupole_coupling_size_MHz": 53.9, "highest_NQR_line_MHz": 8.98}, "O1": {"Vzz_1e21_V_per_m2": -1.4, "asymmetry": 0.19, "isotope": "17O", "quadrupole_coupling_size_MHz": 0.869, "highest_NQR_line_MHz": 0.259}, "O2": {"Vzz_1e21_V_per_m2": -2.66, "asymmetry": 0.0, "isotope": "17O", "quadrupole_coupling_size_MHz": 1.65, "highest_NQR_line_MHz": 0.495}, "O3": {"Vzz_1e21_V_per_m2": 0.173, "asymmetry": 0.0, "isotope": "17O", "quadrupole_coupling_size_MHz": 0.107, "highest_NQR_line_MHz": 0.032}, "O4": {"Vzz_1e21_V_per_m2": 3.55, "asymmetry": 0.32, "isotope": "17O", "quadrupole_coupling_size_MHz": 2.2, "highest_NQR_line_MHz": 0.646}}}, "ground_state": {"method": "r²SCAN", "program": "dft", "energy_above_hull_meV_per_atom": 26, "magnetic_order": "none"}, "notes_on_the_results": {"notes": ["By Löwdin's projections, Nb1's d orbitals hold 3.07 electrons, and dxy + dx²−y² − (dxz + dyz)/2 − dz² is −0.11, with z along the axis of Vzz; Nb2's d orbitals hold 3.08 electrons, and dxy + dx²−y² − (dxz + dyz)/2 − dz² is −0.21, with z along the axis of Vzz. These counts move charge from anions to cations, so they compare only between sites with like neighbours, and to about 0.03 electron. A positive imbalance makes Vzz more positive, but uneven p orbitals, which aren't counted, often outweigh it."]}, "run_times": {"this_property": ["r²SCAN single point with electric field gradients (16 atoms, 196 k-points): 20 s on 4 vCPUs (Intel Xeon).", "r²SCAN single point (16 atoms, 196 k-points): 24 s on 4 vCPUs (Intel Xeon).", "Together these used 2.9 vCPU-minutes."]}}